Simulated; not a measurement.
{"formula": "Hf2ZrS6", "space_group": "C2/m", "property": "band gap under pressure", "method": {"name": "r²SCAN+rVV10, from cells of slightly less and more volume with the shape and atoms relaxed, at 0 K", "program": "dft", "known_error": "In our tests of r²SCAN on nine mostly stiff crystals without moments, the gap's dE/d ln V was on average 1.0 eV from the measured one and its dE/dP 7 meV per GPa, though a soft crystal's error per GPa can be many times that."}, "notes": ["Its molecules, chains or layers are only weakly bound to one another, so the modulus, and any slope per GPa, is rough.", "The slopes leave out spin–orbit coupling, which can change them.", "The remaining notes are on the crystal's structure and ground state.", "The gap in r²SCAN+rVV10 is typically 20 to 30% too narrow, by our tests."], "values": {"gap_slope_with_pressure_meV_per_GPa": -188, "gap_slope_with_log_volume_eV": 5.15, "least_direct_gap_slope_with_log_volume_eV": 4.73, "hydrostatic_bulk_modulus_GPa": 27.4}, "structure": {"cell": {"a": 15.978, "b": 3.648, "c": 7.338, "beta": 103.73}, "sites": [["Hf", "4i", 0.3328, 0, 0.6663], ["Zr", "2a", 0, 0, 0], ["S", "4i", 0.1654, 0, 0.0913], ["S", "4i", 0.1691, 0, 0.5766], ["S", "4i", 0.4965, 0, 0.7533]], "relaxed_in": "r²SCAN+rVV10", "starting_structure": "a calculated one from the Alexandria database"}, "ground_state": {"method": "r²SCAN+rVV10", "program": "dft", "energy_above_hull_meV_per_atom": 8, "band_gap_eV": 1.18, "band_gap_with_spin_orbit_eV": 1.17, "magnetic_order": "none"}, "notes_on_the_results": {"notes": ["With 2% less and more volume (steps of 0.02 in ln V), and the shape and atoms relaxed, the pressure changes by +0.62 and −0.48 GPa, which is a bulk modulus of 27.4 GPa. Each 1% of volume changes a by 0.48%, b by 0.12% and c by 0.55%, and the angles too.", "The r²SCAN+rVV10 gap changes by −106 meV when squeezed and by +100 meV when stretched, so dE/d ln V is 5.15 eV and dE/dP is −187.8 meV per GPa.", "The least direct gap changes by −97 meV when squeezed and by +93 meV when stretched, so its dE/d ln V is 4.73 eV and its dE/dP is −172.5 meV per GPa.", "The remaining notes are on the crystal's structure and ground state.", "Another structure of this formula, one from our own calculations in space group P-31m, lies 7 meV per atom below the crystal."]}, "run_times": {"this_property": ["r²SCAN+rVV10 relaxation in a fixed cell, 9 runs (9 atoms, 200 k-points): from 6 s (1 step) to 20 s (4 steps) on 16 vCPUs (AMD EPYC), summing to 2.1 min.", "r²SCAN+rVV10 single point with band energies, 3 runs (9 atoms, 60 k-points): from 13 s (bands at 51 k-points) to 15 s (bands at 52 k-points) on 4 vCPUs (AMD EPYC), summing to 42 s.", "Together these used 37 vCPU-minutes."]}}